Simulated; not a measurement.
{"title": "Selective deposition: binding and first reactions of OctPO₃H₂ [octylphosphonic acid] on methylated amorphous SiO₂ (a model of SiOCH), with 2.8 Si–CH₃ and 1.4 OH per nm²", "notation": "A star marks what is bound to the surface.", "series": [{"series": "Selective deposition: OctPO₃H₂ [octylphosphonic acid] on each surface", "what_changes": "the surface"}, {"series": "Selective deposition: each inhibitor on methylated amorphous SiO₂ (a model of SiOCH), with 2.8 Si–CH₃ and 1.4 OH per nm²", "what_changes": "the inhibitor"}], "method": {"slab": "The slab was cut from a glass that the learned potential PET-MAD-S 1.6 quenched from the melt, and that r²SCAN+rVV10 relaxed to zero stress. Its lower part is held, and the cut bonds there are capped with H or OH. That potential chose which silanols to condense, and CH₃ then took the place of four of the six OH that were left. One OH lies in the open, and the other is sheltered, on a Si that also bears a CH₃. r²SCAN+rVV10 relaxed that, and found none of a learned potential's annealed forms lower. The cell holds 2 copies of that patch, and the counts and areas in its description are for one. For this record DFT relaxed all but the 68 held atoms of the slab's 218 (Si₅₈C₈H₄₀O₁₁₂), in a periodic cell of 16.90 by 17.16 Å at 90° (2.90 nm²) that is 35 Å high.", "dft": "Plane-wave PAW DFT, with a cutoff of 540 eV (around which the plane waves fade out), the Γ point alone, Gaussian smearing of 0.01 eV and a dipole correction. Each gas is one molecule in a box, at the same cutoff. Structures were converged on r²SCAN+rVV10's own forces, to 0.03 eV/Å unless a doubt says otherwise, by our optimiser, in which a learned potential only chooses the next point. Each energy is then a single point with a search for lower electronic states, magnetic ones included. The values in HSE06-D3(BJ), optB88-vdW, rev-vdW-DF2 and ωB97M-V are such single points on r²SCAN+rVV10's structures, and not those methods' own minima or saddles.", "search_for_poses": "Poses of the whole molecule were proposed by the learned potential PET-MAD-S 1.6.0 and another learned potential, from 240 starts and by brief heating. DFT relaxed 7 of the lowest. The bound state is the lowest that stayed whole, of those and of the reactions' own starts, and a lower one may exist.", "search_for_reactions": "The sorts of reaction were chosen by rule, from the molecule's groups and the face's sites. Each was searched with the potential PET-MAD (PET-MAD-S 1.6, learned from r²SCAN without spin), with D3(BJ) added, from many docked starts at a few sites of each kind and from the lowest poses, by climbing from half-made bonds and by driving them. A second search with a learned potential proposed further paths. DFT followed the likeliest paths of the likeliest sorts, going by their tops and by how firmly their products are held. A product is its own path's, and a lower one may lie at another site. A saddle has a negative curvature in DFT, and was followed down on both sides. No barrier was searched for between the gas, the bound state and a path's own start, unless its outcome or doubts say so. A lower path, or another reaction altogether, may exist.", "warnings": "The optimiser's points go through the program's interface for dynamics, which can warn of a trajectory's energy whenever the search jumps to an unrelated structure. A real change of electronic state at a given structure shows against its single point, and is then listed as a doubt.", "states": "All of these are r²SCAN+rVV10's, unless a key names another method. An atom's number is its place in the cell, and a bonded neighbour is any atom within about 1.3 times the sum of the covalent radii, which at a saddle can be a mere contact. Energies count from the surface before the step, with any arriving gas far away. An imaginary wavenumber is from DFT's curvature along a direction that the optimiser's model gave, so its size is a lower limit. A slab's gap and edges are those of the whole thin slab at its k-points, surface states and underside included, so they aren't the material's own. Where a molecule has no bound empty level, its LUMO is a state of its box. The dipole is the whole cell's, and is positive where its positive end is on top. Lists of vibrations hold the other atoms still, and so can give a smaller imaginary one. Positions are those of the molecule and the atoms that hold it, with the vacuum along +z."}, "known_errors": ["This method's transition states missed our check against measurements: r²SCAN+rVV10 put 18 of 19, mostly of small molecules on silicon and metals, lower against the gas than experiments do, and was off by 0.38 eV on average (76% of their mean size, or 3.7 decades in a rate at 250 °C), and rev-vdW-DF2 by 0.30 eV (59%). A second check judged r²SCAN+rVV10's mean errors by pass marks that we fixed beforehand. Its measurements are mostly of small molecules, and its desorptions mostly of weakly bound ones, near 200 K. The 55 free-energy barriers to desorption from metals were 22% off, mostly too high, which passes, but is no better than guessing one value for all (rev-vdW-DF2 was 30% off, mostly too low, and misses). Without Au and Ag r²SCAN+rVV10's error is 32%, which would miss. The 31 on bare oxides and graphite were 18% off, which passes (rev-vdW-DF2 was 29% off, and misses). The 20 prefactors of desorption were 1.5 decades off, mostly too high, which only just passes, but is no better than guessing one value for all. The 16 free-energy barriers to a first reaction on metals were 26% off, mostly too low, which misses (rev-vdW-DF2 was 26% off, mostly too low, and misses). The 14 free-energy barriers to a layer's decomposition on metals were 51% off, mostly too high, which misses, and is no better than guessing one value for all (rev-vdW-DF2 was 50% off, and misses). The worst was four times too high, in a perfect layer that left its fragments no free site, and 3 more layers gave no value. The 10 chances that a precursor reacts at a collision were 4.2 decades off, too high in 8, which misses, and is no better than guessing one value for all (rev-vdW-DF2 was 4.0 decades off, too high in 8, and misses). About half of those references are our estimates from the dose that saturates a face, whereas the calculation is for its best site. The 12 chances that H₂ or CH₄ reacts at a collision with a metal were 1.6 decades off, too high in 12, which passes (rev-vdW-DF2 was 1.0 decades off, too high in 10, and passes). The 43 full layers' densities were 27% off, which misses. On metals the outcome was right for 42 of 43 molecules that react on heating, and 18 of 27 that leave whole, which misses. Another 5 of its slowest cases hadn't ended. No rate was checked for a precursor of Mo, Ru or Hf, on a native oxide, or for any precursor on a layer.", "In r²SCAN+rVV10, 39 bound states moved by 0.02 eV on average (1% of the binding), and by 0.2 eV at most. The tops of 34 fastest reactions moved by 0.11 eV (11% of the barrier): four were lower by 0.1 to 0.5 eV, and three were higher, the worst by 0.8 and 1.2 eV. Once a slower reaction's top fell by 0.5 eV, which made it the fastest. Both searches share their potentials and their rules for sites, so they can miss the same path.", "Outside the rates, energies are electronic ones, extrapolated to no smearing, with no zero-point, thermal or entropy terms and no spin–orbit coupling. They hold for this slab and coverage, and the slab's size wasn't varied for this case.", "The face is one ideal slab, without steps, defects or impurities other than any that its description names, and it carries one such molecule in each cell.", "These are calculated steps on ideal slabs, and no forecast of whether or where a film grows, even where the methods agree. A rule that we built on such steps called 22 of 50 published cases of selective deposition rightly (44%), where always saying “no selectivity” gets 25.", "The SiOCH slab may not be in its lowest form. "], "doubts": ["This is one patch of 1.5 nm² of one glass, whose sites differ from each other and from other patches'. It has strained small rings, and hollows about 5 Å deep. Its methyls are all on top, where a real low-k film also has them inside, and often pores."], "binding": {"value": {"quantity": "adsorption energy, which is negative where it binds. With its sign turned it's the barrier to desorption, if none lies in the way of adsorption", "eV": {"r²SCAN+rVV10": -1.48, "HSE06-D3(BJ)": -1.61, "optB88-vdW": -1.74, "rev-vdW-DF2": -1.38, "ωB97M-V": -1.52}, "agreement": "The slab's 5 methods with dispersion agree on the sign, and span 0.36 eV, or 24% of r²SCAN+rVV10's value."}, "relaxed_poses_above_the_lowest_in_r²SCAN+rVV10_eV": "0.00, 0.05, 0.10, 0.12, 0.34, 0.41, 0.42. These are the relaxations' own energies, before any search for a lower magnetic state.", "held_by": "1 hydrogen bond between its O and the face's H and 2 hydrogen bonds between its H and the face's O", "shortest_distances_Å": {"its O to the face's H": 1.67, "its H to the face's O": 1.79}, "states": {"the surface alone": {"bonded_neighbours_Å": {"O154": "Si137 1.61, Si148 1.62", "H213": "O211 0.96"}, "bader_charges_e": {"O154": -1.68, "H213": 0.61}, "gap_eV": {"r²SCAN+rVV10": 6.29, "HSE06-D3(BJ)": 7.32}, "band_edges_from_the_vacuum_eV": {"r²SCAN+rVV10": {"highest_filled": -7.73, "lowest_empty": -1.43}, "HSE06-D3(BJ)": {"highest_filled": -8.56, "lowest_empty": -1.24}}, "dipole_e_Å": -0.27}, "the free molecule": {"bonded_neighbours_Å": {"P227": "O228 1.47, O229 1.60, O230 1.60, C226 1.79", "O228": "P227 1.47", "H249": "O230 0.96"}, "bader_charges_e": {"P227": 3.63, "O228": -1.54, "H249": 0.61}, "homo_lumo_gap_eV": {"r²SCAN+rVV10": 6.79, "HSE06-D3(BJ)": 7.32}}, "the bound molecule": {"bonded_neighbours_Å": {"O154": "Si137 1.63, Si148 1.64", "H213": "O211 0.99", "P227": "O228 1.48, O230 1.58, O229 1.59, C226 1.79", "O228": "P227 1.48", "H249": "O230 0.98"}, "bader_charges_e": {"O154": -1.68, "H213": 0.67, "P227": 3.64, "O228": -1.54, "H249": 0.65, "sum over the atoms from the gas": 0.0}, "gap_eV": {"r²SCAN+rVV10": 5.63, "HSE06-D3(BJ)": 6.58}, "dipole_e_Å": -0.42}}, "vibrations": {"method": "r²SCAN+rVV10, harmonic, with imaginary wavenumbers written as negative", "moving_atoms": "C8H20O5P", "zero_point_energy_less_the_reactants_eV": 0.08, "wavenumbers_per_cm": [3635, 3475, 3173, 3101, 3093, 3079, 3058, 3053, 3042, 3034, 3024, 3021, 3010, 3009, 3005, 2998, 2996, 2985, 2977, 2974, 1507, 1502, 1495, 1493, 1483, 1478, 1474, 1471, 1447, 1398, 1387, 1386, 1377, 1345, 1342, 1337, 1326, 1318, 1301, 1286, 1262, 1244, 1235, 1207, 1205, 1136, 1119, 1078, 1076, 1073, 1063, 1055, 1051, 1039, 1018, 1011, 991, 956, 947, 922, 902, 900, 894, 847, 787, 765, 760, 743, 735, 721, 606, 524, 517, 499, 490, 458, 429, 405, 401, 354, 336, 322, 310, 292, 261, 227, 195, 183, 157, 150, 143, 120, 114, 105, 88, 65, 57, 55, 46, 38, 28, 10]}, "positions_Å": "Si137 12.18 3.61 14.41; Si148 14.95 4.62 14.92; O154 13.31 4.63 14.97; O211 8.48 9.87 15.90; H213 9.14 9.13 15.90; C219 20.35 12.98 18.51; C220 18.91 12.80 18.96; C221 18.16 11.76 18.14; C222 16.70 11.59 18.52; C223 16.00 10.56 17.65; C224 14.53 10.33 17.98; C225 13.91 9.31 17.02; C226 12.42 9.07 17.21; P227 11.77 7.86 16.06; O228 10.32 7.95 15.79; O229 12.65 7.97 14.73; O230 12.28 6.51 16.70; H231 20.40 13.32 17.47; H232 20.88 13.72 19.12; H233 20.90 12.04 18.58; H234 18.88 12.52 20.02; H235 18.38 13.76 18.88; H236 18.67 10.79 18.24; H237 18.23 12.03 17.08; H238 16.62 11.31 19.58; H239 16.18 12.56 18.42; H240 16.53 9.60 17.74; H241 16.08 10.85 16.60; H242 13.98 11.28 17.92; H243 14.42 9.98 19.02; H244 14.09 9.65 16.00; H245 14.45 8.36 17.13; H246 12.20 8.69 18.22; H247 11.84 9.99 17.09; H248 12.13 8.22 13.95; H249 12.50 5.81 16.06"}, "reactions": [{"sort": "condensation of its O–H with the face's O–H group", "equation": "OH* + OctPO₃H₂ → C₈H₁₈O₃P* + H₂O", "reacting_bonds": {"where_the_path's_search_began": "in place of an OH bonded to one Si, with the acid's other oxygen binding", "bonds_to_form": ["H248–O211", "Si141–O228"], "bonds_to_break": ["O229–H248", "Si141–O211"]}, "outcome": "One saddle was found on the path. At the path's start the molecule had already made a five-fold adduct with the face. Driven back in DFT, that met no clear barrier.", "values": [{"quantity": "barrier, from the bound molecule to the highest saddle", "eV": {"r²SCAN+rVV10": 0.76, "HSE06-D3(BJ)": 0.86, "optB88-vdW": 0.84, "rev-vdW-DF2": 0.79, "ωB97M-V": 0.75}, "agreement": "The slab's 5 methods with dispersion span 0.11 eV, or 14% of r²SCAN+rVV10's value."}, {"quantity": "energy of the highest saddle, from the reactants apart", "eV": {"r²SCAN+rVV10": -0.72, "HSE06-D3(BJ)": -0.75, "optB88-vdW": -0.89, "rev-vdW-DF2": -0.59, "ωB97M-V": -0.77}, "agreement": "The slab's 5 methods with dispersion agree on the sign, and span 0.30 eV, or 42% of r²SCAN+rVV10's value."}, {"quantity": "reaction energy with all the products on the surface, from the reactants apart", "eV": {"r²SCAN+rVV10": -1.0, "HSE06-D3(BJ)": -1.08, "optB88-vdW": -1.22, "rev-vdW-DF2": -0.87, "ωB97M-V": -1.08}, "agreement": "The slab's 5 methods with dispersion agree on the sign, and span 0.35 eV, or 35% of r²SCAN+rVV10's value."}, {"quantity": "reaction energy with the by-product in the gas, from the reactants apart", "eV": {"r²SCAN+rVV10": -0.49, "HSE06-D3(BJ)": -0.61, "optB88-vdW": -0.69, "rev-vdW-DF2": -0.42, "ωB97M-V": -0.59}, "agreement": "The slab's 5 methods with dispersion agree on the sign, and span 0.27 eV, or 55% of r²SCAN+rVV10's value."}, {"quantity": "desorption energy of the by-product, which includes the surface's relaxation afterwards, with no barrier searched for", "eV": {"r²SCAN+rVV10": 0.52, "HSE06-D3(BJ)": 0.47, "optB88-vdW": 0.52, "rev-vdW-DF2": 0.45, "ωB97M-V": 0.49}, "agreement": "The slab's 5 methods with dispersion agree on the sign, and span 0.07 eV, or 13% of r²SCAN+rVV10's value."}], "states": [{"state": "the path's start", "is": "a minimum", "energy_eV": -1.3, "lengths_Å": {"H248–O211": 1.61, "Si141–O228": 1.87, "O229–H248": 1.01, "Si141–O211": 1.69}, "bonded_neighbours_Å": {"Si141": "O155 1.64, O132 1.68, O211 1.69, O129 1.70, O228 1.87", "O211": "H213 0.96, Si141 1.69", "O228": "P227 1.51, Si141 1.87", "O229": "H248 1.01, P227 1.56", "H248": "O229 1.01"}, "bader_charges_e": {"Si141": 3.37, "O211": -1.41, "O228": -1.6, "O229": -1.46, "H248": 0.67, "sum over the atoms from the gas": -0.02}, "gap_eV": {"r²SCAN+rVV10": 5.89, "HSE06-D3(BJ)": 6.95}, "dipole_e_Å": 0.28}, {"state": "the saddle", "is": "a saddle", "energy_eV": -0.72, "lengths_Å": {"H248–O211": 1.0, "Si141–O228": 1.68, "O229–H248": 1.61, "Si141–O211": 2.24}, "angles_deg": {"O229–H248–O211": 155, "Si141–O211–H248": 111, "O211–Si141–O228": 79}, "imaginary_wavenumber_per_cm": 104, "bonded_neighbours_Å": {"Si141": "O132 1.64, O155 1.64, O129 1.65, O228 1.68, O211 2.24", "O211": "H213 0.96, H248 1.00, Si141 2.24", "O228": "P227 1.58, Si141 1.68", "O229": "P227 1.49", "H248": "O211 1.00"}, "bader_charges_e": {"Si141": 3.35, "O211": -1.25, "O228": -1.64, "O229": -1.53, "H248": 0.65}, "gap_eV": {"r²SCAN+rVV10": 5.97, "HSE06-D3(BJ)": 6.97}, "dipole_e_Å": 0.05}, {"state": "the path's end", "is": "a minimum", "energy_eV": -1.0, "lengths_Å": {"H248–O211": 0.98, "Si141–O228": 1.63, "O229–H248": 1.82, "Si141–O211": 3.71}, "bonded_neighbours_Å": {"Si141": "O155 1.61, O129 1.61, O228 1.63, O132 1.64", "O211": "H213 0.96, H248 0.98", "O228": "P227 1.59, Si141 1.63", "O229": "P227 1.47", "H248": "O211 0.98"}, "bader_charges_e": {"Si141": 3.36, "O211": -1.2, "O228": -1.64, "O229": -1.53, "H248": 0.62}, "gap_eV": {"r²SCAN+rVV10": 5.31, "HSE06-D3(BJ)": 6.47}, "dipole_e_Å": -0.04}, {"state": "the surface after the step", "is": "a minimum", "lengths_Å": {"Si141–O228": 1.63}, "bonded_neighbours_Å": {"Si141": "O155 1.61, O129 1.62, O228 1.63, O132 1.63", "O228": "P227 1.60, Si141 1.63", "O229": "P227 1.47"}, "bader_charges_e": {"Si141": 3.36, "O228": -1.65, "O229": -1.53}, "gap_eV": {"r²SCAN+rVV10": 5.6, "HSE06-D3(BJ)": 6.59}, "band_edges_from_the_vacuum_eV": {"r²SCAN+rVV10": {"highest_filled": -6.92, "lowest_empty": -1.32}, "HSE06-D3(BJ)": {"highest_filled": -7.7, "lowest_empty": -1.11}}, "dipole_e_Å": -0.1}, {"state": "the leaving gas", "is": "a molecule of H₂O", "lengths_Å": {"H248–O211": 0.96}, "bonded_neighbours_Å": {"O211": "H248 0.96, H213 0.96", "H248": "O211 0.96"}, "bader_charges_e": {"O211": -1.14, "H248": 0.57}, "homo_lumo_gap_eV": {"r²SCAN+rVV10": 7.22, "HSE06-D3(BJ)": 7.97}}], "vibrations_at_its_top": {"method": "r²SCAN+rVV10, harmonic, with imaginary wavenumbers written as negative", "moving_atoms": "C8H20O6PSi", "zero_point_energy_less_the_reactants_eV": 0.09, "wavenumbers_per_cm": [3842, 3474, 3086, 3077, 3075, 3064, 3058, 3046, 3039, 3034, 3026, 3015, 3013, 3009, 3009, 2995, 2991, 2984, 2980, 2978, 1600, 1506, 1503, 1500, 1493, 1483, 1479, 1477, 1472, 1437, 1394, 1392, 1386, 1378, 1349, 1345, 1334, 1331, 1324, 1298, 1294, 1259, 1249, 1218, 1201, 1190, 1130, 1112, 1099, 1077, 1070, 1062, 1062, 1041, 1023, 1010, 1005, 977, 973, 934, 914, 896, 843, 834, 814, 780, 747, 734, 733, 686, 676, 603, 584, 572, 546, 509, 487, 469, 438, 421, 406, 374, 365, 344, 336, 332, 315, 301, 272, 248, 240, 221, 207, 189, 171, 165, 154, 145, 139, 100, 90, 85, 66, 51, 45, 35, 12, -78]}, "positions_Å": {"the saddle": "O129 8.81 10.74 13.48; O132 6.83 8.98 13.85; Si141 7.68 10.20 14.55; O155 6.86 11.62 14.66; O211 9.37 8.76 14.85; H213 10.25 9.14 14.84; C219 0.69 15.43 18.05; C220 2.14 14.96 17.97; C221 2.31 13.51 18.41; C222 3.76 13.05 18.31; C223 4.00 11.62 18.80; C224 5.42 11.13 18.52; C225 5.70 9.76 19.11; C226 7.07 9.18 18.75; P227 7.29 8.60 17.07; O228 7.55 9.90 16.20; O229 8.38 7.61 16.91; O230 5.86 8.06 16.67; H231 0.28 15.26 19.04; H232 0.61 16.50 17.85; H233 0.06 14.90 17.33; H234 2.51 15.07 16.94; H235 2.77 15.60 18.59; H236 1.68 12.86 17.78; H237 1.95 13.39 19.44; H238 4.08 13.13 17.26; H239 4.40 13.74 18.88; H240 3.29 10.94 18.33; H241 3.80 11.57 19.88; H242 6.14 11.85 18.93; H243 5.59 11.12 17.44; H244 5.63 9.82 20.20; H245 4.92 9.06 18.79; H246 7.87 9.90 18.96; H247 7.28 8.29 19.36; H248 9.24 8.22 15.68; H249 5.85 7.22 16.17", "the surface after the step": "O129 8.80 10.75 13.46; O132 6.80 9.06 13.80; Si141 7.61 10.32 14.46; O155 6.78 11.66 14.75; C219 0.72 14.03 18.41; C220 2.24 13.91 18.31; C221 2.74 12.53 18.72; C222 4.24 12.37 18.52; C223 4.79 11.03 18.98; C224 6.22 10.77 18.52; C225 6.81 9.49 19.11; C226 8.11 9.00 18.44; P227 7.94 8.47 16.73; O228 8.16 9.82 15.90; O229 8.83 7.39 16.29; O230 6.38 8.16 16.58; H231 0.37 13.83 19.42; H232 0.38 15.04 18.14; H233 0.23 13.33 17.74; H234 2.56 14.12 17.29; H235 2.71 14.66 18.95; H236 2.22 11.77 18.12; H237 2.48 12.33 19.76; H238 4.46 12.50 17.45; H239 4.77 13.18 19.03; H240 4.16 10.21 18.61; H241 4.74 10.97 20.08; H242 6.87 11.62 18.79; H243 6.23 10.73 17.43; H244 7.00 9.64 20.17; H245 6.06 8.69 19.03; H246 8.88 9.77 18.47; H247 8.50 8.13 18.97; H249 6.18 7.31 16.16"}}, {"sort": "scission of its O–H bond", "equation": "OctPO₃H₂ → C₈H₁₈O₃P* + H*, by O–H scission, opening one of the face's Si–O bonds", "reacting_bonds": {"where_the_path's_search_began": "with the molecule's H brought to an O atom bonded to two Si, and its O to a Si atom bonded to one C and three O, across the bond between those", "bonds_to_form": ["H249–O140", "O228–Si158"], "bonds_to_break": ["O230–H249", "O140–Si158"]}, "outcome": "One saddle was found on the path. The product has a lower form, which a learned potential found and DFT relaxed, and the way to it wasn't calculated. The reaction energy is that form's.", "values": [{"quantity": "barrier, from the bound molecule to the highest saddle", "eV": {"r²SCAN+rVV10": 1.44, "HSE06-D3(BJ)": 1.54, "optB88-vdW": 1.44, "rev-vdW-DF2": 1.4, "ωB97M-V": 1.41}, "agreement": "The slab's 5 methods with dispersion span 0.14 eV, or 10% of r²SCAN+rVV10's value."}, {"quantity": "energy of the highest saddle, from the reactants apart", "eV": {"r²SCAN+rVV10": -0.04, "HSE06-D3(BJ)": -0.07, "optB88-vdW": -0.3, "rev-vdW-DF2": 0.02, "ωB97M-V": -0.11}, "agreement": "The slab's 5 methods with dispersion lie on both sides of zero, and span 0.32 eV, about a value near zero."}, {"quantity": "reaction energy with all the products on the surface, from the reactants apart", "eV": {"r²SCAN+rVV10": -0.29, "HSE06-D3(BJ)": -0.34, "optB88-vdW": -0.56, "rev-vdW-DF2": -0.18, "ωB97M-V": -0.37}, "agreement": "The slab's 5 methods with dispersion agree on the sign, and span 0.38 eV, or 131% of r²SCAN+rVV10's value."}], "states": [{"state": "the saddle", "is": "a saddle", "energy_eV": -0.04, "lengths_Å": {"H249–O140": 1.01, "O228–Si158": 1.76, "O230–H249": 1.59, "O140–Si158": 2.26}, "angles_deg": {"O230–H249–O140": 161, "Si158–O140–H249": 103, "O140–Si158–O228": 78}, "imaginary_wavenumber_per_cm": 110, "bonded_neighbours_Å": {"O140": "H249 1.01, Si144 1.65, Si158 2.26", "Si158": "O159 1.69, O136 1.75, O228 1.76, O216 2.21, O140 2.26, C180 1.87", "O228": "P227 1.56, Si158 1.76", "O230": "P227 1.49", "H249": "O140 1.01"}, "bader_charges_e": {"O140": -1.51, "Si158": 3.22, "O228": -1.62, "O230": -1.53, "H249": 0.66, "sum over the atoms from the gas": -0.14}, "gap_eV": {"r²SCAN+rVV10": 5.8, "HSE06-D3(BJ)": 6.75}, "dipole_e_Å": -0.01, "other_bonds_since_the_reactants": "Si158–O216 formed"}, {"state": "the settled product", "bonded_neighbours_Å": {"O140": "H249 0.97, Si144 1.63", "Si158": "O228 1.63, O159 1.64, O136 1.67, C180 1.84", "O228": "P227 1.58, Si158 1.63", "O230": "P227 1.47", "H249": "O140 0.97"}, "bader_charges_e": {"O140": -1.47, "Si158": 3.24, "O228": -1.65, "O230": -1.53, "H249": 0.62}, "gap_eV": {"r²SCAN+rVV10": 5.8, "HSE06-D3(BJ)": 6.84}, "dipole_e_Å": 0.02}]}], "rates": {"about": "Rates are by transition-state theory, from each named method's energies on r²SCAN+rVV10's structures, with a value for each temperature. The spread is the range of the methods' logarithms. rev-vdW-DF2 and optB88-vdW are close kin, so their agreement shows little. Gases are ideal, with their translation, rigid rotation, symmetry number and spin. Calculated vibrations are r²SCAN+rVV10's harmonic ones, of the whole molecule and of the surface's light atoms that it engages. A small imaginary one counts as real, and any under 50 cm⁻¹ is raised to that. Estimated vibrations come from a rule of ours, which turns a gas's rigid motions into soft vibrations and is fitted to calculated ones, so their prefactors are only typical ones. On 919 calculated states, most of them outside that fit, it misses the free energy's thermal part by 12% on average (about 13-fold in a rate at 280 °C), and by far more with bulky ligands, so it's shifted to match a like calculated state where there is one. Every site is taken to cover 0.2 nm², to match the calculated one, to ignore its neighbours and to trap each molecule that strikes it while it's empty. Desorption follows from that by detailed balance. “At once” marks a constant over kT/h, about 10¹³ s⁻¹, where this theory fails and no spread is given. A reaction's rate is how fast an unreacted site is converted for good, if that were its only reaction. A product can fall back until its by-product leaves, or until a further step uses it up, which is assumed to take a second. Only the time that a site spends unreacted is counted, so a rate can exceed that step's. The rate includes the wait for a molecule, so it can't exceed the collisions, and methods that all reach that limit may still differ on the barrier. Tunnelling, other conformers and a weakly bound molecule's free gliding are left out, so the spread isn't the whole error. These are single steps on an ideal face, and not rates of growth.", "celsius": [150, 250, 350, 450], "gas_pressure_Pa": 10, "log10_collisions_with_a_site_per_second": [4.3, 4.2, 4.2, 4.1], "the_whole_molecule": {"vibrations": "calculated", "entropy_of_adsorption_J_per_mol_K_at_250_C_and_1_bar": -246, "desorption": {"log10_prefactor_per_second_at_250_C": 20.8, "arrhenius_activation_energy_eV_at_250_C": {"r²SCAN+rVV10": 1.39, "rev-vdW-DF2": 1.29, "optB88-vdW": 1.65, "HSE06-D3(BJ)": 1.52, "ωB97M-V": 1.43}, "log10_rate_constant_per_second": {"r²SCAN+rVV10": [4.2, 7.4, 9.6, 11.1], "rev-vdW-DF2": [5.4, 8.4, 10.4, 11.8], "optB88-vdW": [1.2, 5.0, 7.5, 9.3], "HSE06-D3(BJ)": [2.7, 6.1, 8.5, 10.2], "ωB97M-V": [3.8, 7.1, 9.3, 10.9], "spread": [4.2, 3.4, 2.9, 2.5]}}, "log10_share_of_sites_taken_if_it_did_not_react": {"r²SCAN+rVV10": [-0.3, -3.2, -5.4, -7.0], "rev-vdW-DF2": [-1.2, -4.2, -6.2, -7.7], "optB88-vdW": [0.0, -0.8, -3.3, -5.2], "HSE06-D3(BJ)": [0.0, -1.9, -4.3, -6.0], "ωB97M-V": [-0.1, -2.9, -5.1, -6.7], "spread": [1.2, 3.4, 2.9, 2.5]}}, "reactions": [{"equation": "OH* + OctPO₃H₂ → C₈H₁₈O₃P* + H₂O", "vibrations": "calculated", "over_its_transition_state_from_the_bound_molecule": {"log10_prefactor_per_second_at_250_C": 11.6, "arrhenius_activation_energy_eV_at_250_C": {"r²SCAN+rVV10": 0.77, "rev-vdW-DF2": 0.8, "optB88-vdW": 0.85, "HSE06-D3(BJ)": 0.87, "ωB97M-V": 0.76}, "log10_rate_constant_per_second": {"r²SCAN+rVV10": [2.5, 4.2, 5.4, 6.2], "rev-vdW-DF2": [2.0, 3.8, 5.1, 6.0], "optB88-vdW": [1.5, 3.4, 4.7, 5.7], "HSE06-D3(BJ)": [1.2, 3.2, 4.5, 5.5], "ωB97M-V": [2.6, 4.3, 5.5, 6.3], "spread": [1.4, 1.1, 1.0, 0.8]}}, "log10_reverse_rate_constant_per_second": {"r²SCAN+rVV10": [7.6, 8.2, 8.6, 8.9], "rev-vdW-DF2": [7.6, 8.2, 8.6, 8.9], "optB88-vdW": [7.2, 7.8, 8.3, 8.7], "HSE06-D3(BJ)": [7.1, 7.8, 8.3, 8.6], "ωB97M-V": [7.3, 8.0, 8.4, 8.8], "spread": [0.5, 0.4, 0.3, 0.3]}, "desorption_of_its_by_product": {"log10_prefactor_per_second_at_250_C": 15.1, "arrhenius_activation_energy_eV_at_250_C": {"r²SCAN+rVV10": 0.4, "rev-vdW-DF2": 0.34, "optB88-vdW": 0.41, "HSE06-D3(BJ)": 0.36, "ωB97M-V": 0.38}, "log10_rate_constant_per_second": {"r²SCAN+rVV10": [10.3, 11.2, 11.8, 12.2], "rev-vdW-DF2": [11.0, 11.8, 12.3, 12.7], "optB88-vdW": [10.2, 11.1, 11.7, 12.2], "HSE06-D3(BJ)": [10.8, 11.6, 12.2, 12.5], "ωB97M-V": [10.6, 11.5, 12.0, 12.4], "spread": [0.8, 0.7, 0.6, 0.5]}}, "log10_chance_that_a_colliding_molecule_reacts_before_it_leaves": {"r²SCAN+rVV10": [-1.8, -3.2, -4.2, -4.9], "rev-vdW-DF2": [-3.4, -4.6, -5.3, -5.8], "optB88-vdW": [-0.2, -1.6, -2.8, -3.7], "HSE06-D3(BJ)": [-1.5, -3.0, -4.0, -4.7], "ωB97M-V": [-1.3, -2.8, -3.8, -4.5], "spread": [3.2, 3.0, 2.5, 2.1]}, "log10_rate_per_site_per_second_if_it_were_the_only_reaction": {"r²SCAN+rVV10": [2.2, 1.0, 0.0, -0.7], "rev-vdW-DF2": [0.8, -0.3, -1.1, -1.7], "optB88-vdW": [1.5, 2.5, 1.4, 0.5], "HSE06-D3(BJ)": [1.2, 1.2, 0.2, -0.5], "ωB97M-V": [2.4, 1.4, 0.4, -0.4], "spread": [1.6, 2.8, 2.5, 2.2]}}, {"equation": "OctPO₃H₂ → C₈H₁₈O₃P* + H*, by O–H scission, opening one of the face's Si–O bonds", "note": "By r²SCAN+rVV10 at 150 °C its product mostly falls back, so its rate rests on the assumed further step, and would be higher if that is quicker.", "vibrations": "calculated and estimated", "over_its_transition_state_from_the_bound_molecule": {"log10_prefactor_per_second_at_250_C": 11.6, "log10_rate_constant_per_second": {"r²SCAN+rVV10": [-5.7, -2.4, -0.1, 1.5], "rev-vdW-DF2": [-5.2, -2.0, 0.2, 1.8], "optB88-vdW": [-5.6, -2.3, -0.1, 1.5], "HSE06-D3(BJ)": [-6.9, -3.4, -1.0, 0.8], "ωB97M-V": [-5.3, -2.0, 0.2, 1.7], "spread": [1.7, 1.4, 1.2, 1.0]}}, "log10_rate_per_site_per_second_if_it_were_the_only_reaction": {"r²SCAN+rVV10": [-15.6, -15.9, -16.2, -16.5], "rev-vdW-DF2": [-16.6, -16.9, -17.1, -17.3], "optB88-vdW": [-15.1, -13.3, -14.1, -14.7], "HSE06-D3(BJ)": [-16.3, -15.4, -15.9, -16.2], "ωB97M-V": [-14.8, -15.0, -15.6, -15.9], "spread": [1.8, 3.6, 3.0, 2.6]}}]}, "run_times": ["placing of the adsorbate's starts, by geometry alone: 15 s on 4 vCPUs (Intel Xeon).", "relaxations with a learned potential, and not DFT, 2 runs (249 atoms): 1 to 89 s each on one shared H100.", "anneals by molecular dynamics, and relaxations with a learned potential, and not DFT, 3 runs (246 to 249 atoms): 30 to 62 s each on one shared H100.", "search for poses with the learned potential PET-MAD-S 1.6.0 and D3 (249 atoms): 3,845 s on 16 vCPUs (Intel Xeon).", "r²SCAN+rVV10 relaxation, with the learned potential PET-MAD choosing the steps, 15 runs (218 to 249 atoms): 95 to 388 s each on 16 vCPUs (AMD EPYC, Intel Xeon).", "r²SCAN+rVV10 single point, with a search for lower electronic states, 5 runs (218 atoms): 195 to 491 s each on 16 vCPUs (AMD EPYC, Intel Xeon).", "r²SCAN+rVV10 relaxation of a molecule in the DFT code, with the learned potential PET-MAD choosing the steps (31 atoms): 38 s on 16 vCPUs (AMD EPYC).", "r²SCAN+rVV10 single point of a molecule in the DFT code, with a search for lower electronic states (31 atoms): 72 s on 16 vCPUs (AMD EPYC).", "a run of the DFT code that needed more memory, 17 runs (218 to 249 atoms): 99 to 2,934 s each on 16 vCPUs (AMD EPYC, Intel Xeon).", "r²SCAN+rVV10 single point, with a search for lower electronic states, 11 runs (246 to 249 atoms): 95 to 622 s each on 32 vCPUs (AMD EPYC, Intel Xeon).", "search for the step's paths with the learned potential PET-MAD and D3(BJ), 2 runs (249 atoms): 7,215 to 9,730 s each on 32 vCPUs (Intel Xeon).", "first guesses at the step's saddles with the learned potential PET-MAD and D3(BJ), 2 runs (249 atoms): 789 to 968 s each on 16 vCPUs (Intel Xeon).", "searches for saddles and their ends with a learned potential, and not DFT, 6 runs (249 atoms): 67 to 425 s each on one shared H100.", "turning groups about their bonds, with no energies, 2 runs: 6 to 7 s each on 4 vCPUs (Intel Xeon).", "checks of the proposed structures with the learned potential PET-MAD and D3(BJ), 2 runs (249 atoms): 495 to 756 s each on 8 vCPUs (AMD EPYC).", "r²SCAN+rVV10 search for saddles and their ends in the DFT code, with the learned potential PET-MAD choosing the steps, 2 runs (249 atoms): 1,904 to 2,370 s each on 32 vCPUs (Intel Xeon).", "r²SCAN+rVV10 relaxation of a molecule in the DFT code, with the learned potential PET-MAD choosing the steps (3 atoms): 53 s on 8 vCPUs (Intel Xeon).", "r²SCAN+rVV10 single point of a molecule in the DFT code, with a search for lower electronic states (3 atoms): 22 s on 8 vCPUs (Intel Xeon).", "rev-vdW-DF2 single point of a molecule in the DFT code, with a search for lower electronic states (31 atoms): 25 s on 16 vCPUs (AMD EPYC).", "optB88-vdW single point of a molecule in the DFT code, with a search for lower electronic states (31 atoms): 92 s on 16 vCPUs (Intel Xeon).", "HSE06-D3(BJ) single point of a molecule in the DFT code, with a search for lower electronic states (31 atoms): 46 s on 16 vCPUs (AMD EPYC).", "ωB97M-V single point of a molecule in the DFT code, with a search for lower electronic states (31 atoms): 326 s on 16 vCPUs (Intel Xeon).", "rev-vdW-DF2 single point of a molecule in the DFT code, with a search for lower electronic states (3 atoms): 146 s on 8 vCPUs (Intel Xeon).", "optB88-vdW single point of a molecule in the DFT code, with a search for lower electronic states (3 atoms): 154 s on 8 vCPUs (Intel Xeon).", "HSE06-D3(BJ) single point of a molecule in the DFT code, with a search for lower electronic states (3 atoms): 132 s on 8 vCPUs (Intel Xeon).", "ωB97M-V single point of a molecule in the DFT code, with a search for lower electronic states (3 atoms): 245 s on 8 vCPUs (Intel Xeon).", "rev-vdW-DF2 single point, with a search for lower electronic states, 3 runs (218 to 249 atoms): 135 to 238 s each on 16 vCPUs (AMD EPYC, Intel Xeon).", "optB88-vdW single point, with a search for lower electronic states, 3 runs (218 to 249 atoms): 137 to 592 s each on 16 vCPUs (AMD EPYC, Intel Xeon).", "HSE06-D3(BJ) single point, with a search for lower electronic states, 3 runs (218 to 249 atoms): 597 to 2,705 s each on 16 vCPUs (AMD EPYC, Intel Xeon).", "ωB97M-V single point, with a search for lower electronic states, 3 runs (218 to 249 atoms): 1,111 to 2,988 s each on 32 vCPUs (AMD EPYC, Intel Xeon).", "rev-vdW-DF2 single points on 4 structures in the DFT code, with a search for lower electronic states (249 atoms): 522 s on 16 vCPUs (AMD EPYC).", "optB88-vdW single points on 4 structures in the DFT code, with a search for lower electronic states (249 atoms): 1,948 s on 16 vCPUs (Intel Xeon).", "HSE06-D3(BJ) single points on 4 structures in the DFT code, with a search for lower electronic states (249 atoms): 9,757 s on 16 vCPUs (Intel Xeon).", "ωB97M-V single points on 4 structures in the DFT code, with a search for lower electronic states (249 atoms): 14,424 s on 32 vCPUs (Intel Xeon).", "rev-vdW-DF2 single points on 3 structures in the DFT code, with a search for lower electronic states (249 atoms): 393 s on 16 vCPUs (AMD EPYC).", "optB88-vdW single points on 3 structures in the DFT code, with a search for lower electronic states (249 atoms): 691 s on 16 vCPUs (Intel Xeon).", "HSE06-D3(BJ) single points on 3 structures in the DFT code, with a search for lower electronic states (249 atoms): 1,408 s on 32 vCPUs (Intel Xeon).", "ωB97M-V single points on 3 structures in the DFT code, with a search for lower electronic states (249 atoms): 6,134 s on 32 vCPUs (Intel Xeon).", "r²SCAN+rVV10 force constants by finite differences in the DFT code, 23 runs (31 to 249 atoms): 683 to 5,673 s each on 16 vCPUs (AMD EPYC, Intel Xeon).", "r²SCAN+rVV10 force constants by finite differences in the DFT code (3 atoms): 47 s on 8 vCPUs (AMD EPYC).", "r²SCAN+rVV10 search for saddles and their ends in the DFT code, with the learned potential PET-MAD choosing the steps (249 atoms): 1,963 s on 16 vCPUs (Intel Xeon)."]}